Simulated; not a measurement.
{"formula": "BaLa4Al5", "space_group": "P4/mmm", "property": "electric field gradients and quadrupole couplings", "method": {"name": "r²SCAN", "program": "dft", "known_error": "In our tests on 74 crystals, 83 quadrupole couplings of various elements lay typically 10% from the measured ones, and within 25% four times in five, though small ones can be far off."}, "notes": ["The gradients are for atoms at rest. Vzz is the tensor's principal value of largest size. A coupling is the size of eQVzz/h, for the isotope's tabulated quadrupole moment Q (Stone, IAEA, INDC(NDS)-0833, 2021). A site's number counts its element's sites in the structure's order."], "caution": "Some of these results are doubtful; see the notes after them.", "values": {"sites": {"Ba": {"Vzz_1e21_V_per_m2": -8.2, "asymmetry": 0.0, "isotope": "137Ba", "quadrupole_coupling_size_MHz": 46.8, "highest_NQR_line_MHz": 23.4}, "La1": {"Vzz_1e21_V_per_m2": 4.12, "asymmetry": 0.0, "isotope": "139La", "quadrupole_coupling_size_MHz": 20.5, "highest_NQR_line_MHz": 4.4}, "La2": {"Vzz_1e21_V_per_m2": 1.48, "asymmetry": 0.0, "isotope": "139La", "quadrupole_coupling_size_MHz": 7.36, "highest_NQR_line_MHz": 1.58}, "Al1": {"Vzz_1e21_V_per_m2": 0.03}, "Al2": {"Vzz_1e21_V_per_m2": 0.01}, "Al3": {"Vzz_1e21_V_per_m2": 0.34, "asymmetry": 0.0, "Vzz_axis": "along c (towards a neighbouring Al)", "isotope": "27Al", "quadrupole_coupling_size_MHz": 1.2, "highest_NQR_line_MHz": 0.361}}}, "structure": {"cell": {"a": 3.874, "c": 19.441}, "sites": [["Ba", "1a", 0, 0, 0], ["La", "2g", 0, 0, 0.2099], ["La", "2g", 0, 0, 0.4036], ["Al", "1d", 0.5, 0.5, 0.5], ["Al", "2h", 0.5, 0.5, 0.1203], ["Al", "2h", 0.5, 0.5, 0.3071]], "relaxed_in": "r²SCAN", "starting_structure": "a guess, made by putting other elements into a known structure and scaling its cell"}, "ground_state": {"method": "r²SCAN", "program": "dft", "energy_above_hull_meV_per_atom": 133, "magnetic_order": "none"}, "notes_on_the_results": {"notes": ["At Al1, a coarser mesh of k-points changes the gradient by 21%.", "By Löwdin's projections, Al1's p orbital along the axis of Vzz holds 0.70 electrons, and the two across it 0.70 each on average; Al2's p orbital along the axis of Vzz holds 0.68 electrons, and the two across it 0.68 each on average; Al3's p orbital along the axis of Vzz holds 0.67 electrons, and the two across it 0.70 each on average. These counts move charge from anions to cations, so they compare only between sites with like neighbours, and to about 0.03 electron. In our tests an imbalance of under 0.2 electron followed the gradient poorly.", "At Ba, La1 and La2, a coarser mesh of k-points may change the gradient by up to a quarter, or by 0.04 × 10²¹ V/m² where it is small.", "At Al1 the asymmetry comes out as 0.00, with Vzz along c, and 27Al's coupling and highest NQR line as 0.113 and 0.034 MHz. Only Vzz is given as a value, and it shows only that the gradient is near zero, since in a metal so small a one may be mostly the k-mesh's noise.", "At Al2 the asymmetry comes out as 0.00, with Vzz along c (towards a neighbouring Al), and 27Al's coupling and highest NQR line as 0.019 and 0.006 MHz. Only Vzz is given as a value, and it shows only that the gradient is near zero, since in a metal so small a one may be mostly the k-mesh's noise."]}, "run_times": {"this_property": ["r²SCAN single point with electric field gradients, 2 runs (10 atoms): 8 s (676 k-points) and 16 s (1,350 k-points) on 16 vCPUs (AMD EPYC).", "r²SCAN single point (10 atoms, 324 k-points): 18 s on 4 vCPUs (AMD EPYC).", "Together these used 7.6 vCPU-minutes."]}}